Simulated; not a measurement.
{"reaction": "[TaO(OH)₄(H₂O)]⁻ + C₄H₆O₆ ⇌ [Ta(C₄H₃O₆)(OH)₃]⁻ + 3 H₂O", "what": "Exchange of hydroxide, oxide or water for C₄H₆O₆, to give Ta(V) with 1 × L-tartrate, at a net charge of −1", "ligand": {"name": "L-tartrate", "as_a_neutral_molecule": "C₄H₆O₆", "SMILES_without_its_movable_protons,_and_with_its_donors_numbered": "[O-:2]C(=[O:3])[C@H]([O-:1])[C@@H]([O-:6])C([O-:4])=[O:5]"}, "about": "An equilibrium in water at 25 °C and infinite dilution, of the sort that decides what wet etches, cleans and polishes dissolve and keep in solution. A complex here has one central atom, and is given in its lowest form found, with whatever number of bound waters that has. Ions and ligands are crossed to fill series, so many of these species would really precipitate, polymerise or react further, or form too slowly to be seen, and none of that is considered.", "series": ["Exchange of hydroxide, oxide or water for C₄H₆O₆, to give M(V) with 1 × L-tartrate, at a net charge of −1", "Exchange of hydroxide, oxide or water for L, with a charge of 0, to give Ta(V) with 1 × L, at a net charge of −1", "Exchange of hydroxide, oxide or water for C₄H₆O₆, to give Ta(V) with n × L-tartrate, at a net charge of −1", "Exchange of hydroxide, oxide or water for C₄H₆O₆, to give Ta(V) with 1 × L-tartrate, at a net charge of q"], "method": {"solvent": "There are two models of the water, both inside a continuum. The fuller one gives each solute 12 explicit outer waters, beyond any that are bound to its centre. The other has no outer waters. The continuum has no hydrogen bonds, and hydrates small or highly charged ions too weakly, so without outer waters a reaction that neutralises charge is often too favourable by many powers of ten.", "structures": "The learned potential OrbMol-v2, with a cheap continuum and corrections from DFT, searched the number of bound waters, the donors, the protons' places, the shape and the conformation. The lowest forms were then relaxed in B3LYP-D4 by PySCF, in C-PCM water with SMD's radii, with def2-SVP on H to F, def2-TZVP on heavier atoms (less the main groups' f functions), and diffuse functions on N, chalcogens and halogens. They were ranked by their free energy in ωB97M-V, the main method, less 8 kJ/mol for each bound water, which is our estimate of its gain from outer waters. The lowest was given outer waters, as were any close second and any likely form with one or two more bound waters, which may last only among outer ones. The lowest of those was then taken, by that method and the potential's vibrations, or by DFT's own where those were in doubt. It's used in every method. The model with no outer waters uses the form from which that cluster was begun, which needn't be its own lowest. Except under its clusters, a species is described below as it is with no outer waters.", "outer_waters": "The learned potential searched about 250 arrangements of the outer waters on that form, and B3LYP-D4 relaxed the whole of the likeliest cluster in which the solute keeps its protons and ligands. Its vibrations are from one-sided differences of DFT's forces, less the potential's estimate of their anharmonic error. A solute X has the chemical potential of X(H₂O)₁₂, less that of (H₂O)₁₂ at a twelfth of the liquid's concentration. One minimum so stands for the liquid's many arrangements. Bound waters may come off as it relaxes, which leaves more than 12 outer ones, and those further ones are subtracted at water's own chemical potential. The solute's conformation isn't searched again among the waters, so it may keep an inner hydrogen bond that they would really open. A free ligand, or an ion with only water's ligands, usually has the mean of two or three independent searches. Any CCSD(T) value with outer waters is ωB97M-V's, plus what CCSD(T) changes in the reaction without them, in which each proton is for this counted as H₃O⁺ less H₂O. There is none if a species has another form among the waters.", "free_energies": "All methods share the terms for nuclear motion: a rigid rotor with B3LYP-D4's unscaled harmonic vibrations, from differences of its forces, with Grimme's free-rotor entropy for modes under about 100 cm⁻¹. Small imaginary wavenumbers, which waters' nearly free turns often give, count as real. The terms include the spin's multiplicity and the symmetry number, which for a complex and its clusters is that of its donors on the nearest ideal polyhedron, halved if it's chiral and its ligand isn't. A linear complex has the whole molecule's, if that is larger. Other forms, conformers and orbital degeneracy aren't counted. Solutes are at 1 mol/L, and water is the pure liquid.", "stand_ins": "So it searched again, with a closed-shell element standing in for the centre, for the forms and outer waters of [TaO(OH)₄(H₂O)]⁻, and for the forms and outer waters of [Ta(C₄H₃O₆)(OH)₃]⁻. DFT relaxed both results with the real element, and the second was taken if it was clearly lower or a new form.", "energies": "Final energies are single points by PySCF, in the def2-TZVPD basis with density fitting, in SMD's continuum of water at 25 °C, with SMD18's radii for Br and I and at least 2 Å for each metal. Elements past Kr have def2's scalar-relativistic core potentials, and there is no other relativity, no spin–orbit coupling and no counterpoise correction. The second continuum is C-PCM, with 1.2 times the van der Waals radii (1.32 Å for H, and at least 2.4 Å for metals) and no surface tensions. The values in a vacuum are on the same structures. There most ions with two or more negative charges don't bind their last electrons, which only the basis holds in. CCSD(T) is a composite estimate of its basis limit in a vacuum, with ωB97M-V's solvation energy added: Hartree–Fock in quadruple zeta, MP2's correlation extrapolated from triple and quadruple zeta (both by PySCF), and Psi4's DLPNO-CCSD(T) less its local MP2 in triple zeta, with its normal cut-offs, but for a tight one on pairs and looser ones on triples. The bases are jun-cc-pV(n+d)Z for H, B to F and Al to Cl, cc-pwCVnZ for the d block, and aug-cc-pwCVnZ less its highest diffuse shell for the heavier p block, with core potentials from Cu on. The d block's outer cores and the heavier p block's d shells are correlated, and other cores are frozen. On 14 small reactions of ours, the local approximation was 0.014 eV (0.6% of their mean size) from canonical CCSD(T) on average, and at most 0.04 eV (3%), and bound every complex a little too weakly. The local approximation can err more for a metal's oxo ions than for other species. On seven such reactions it was within 0.04 eV of canonical CCSD(T) for four, and off by 1.0, 2.2 and 2.3 powers of ten for the rest, the last being for HMnO₄'s pKa with no outer waters, which it puts at −2.0 against the canonical −4.3 (about 50% off).", "water": "With outer waters, a water molecule's chemical potential is the step from (H₂O)₁₂ to (H₂O)₁₃, by the means of about 16 searches of each. Without them, it's that of one molecule in the continuum, at 55.34 mol/L.", "properties": "Charges, spins and Wiberg's bond orders are of ωB97M-V's orbitals in SMD, in intrinsic atomic orbitals that are built on the free atoms' Hartree–Fock orbitals. The frontier levels are that calculation's too, where the lowest empty one is often a diffuse state, and the dipole is about the centre of mass.", "tests": "Of 464 species that were searched again with twice the starts, 13 came out over 14 kJ/mol lower with outer waters, which is 2.5 powers of ten in a constant, and 13 as much higher. The largest fall was 25 kJ/mol. Of 925 searches of outer waters on ions that had several, 1 ended over 25 kJ/mol above their middle one, or the lower of two. Such a stray is left out, but wouldn't be noticed in a complex with a ligand, which nearly always has only one. In 189 reactions with no outer waters, ωB97M-V/def2-QZVPPD was 2.9 kJ/mol from the main method on average (4.2% of their free energies' mean size). In 189 reactions with no outer waters, ωB97M-V by Psi4 was 0.9 kJ/mol from the main method on average (1.3% of their free energies' mean size).", "runs": "The runs below include those on rival forms, whose warnings needn't apply to the forms that are used."}, "results": [{"model": "with 12 outer waters", "equation": "[TaO(OH)₄(H₂O)]⁻ + C₄H₆O₆ ⇌ [Ta(C₄H₃O₆)(OH)₃]⁻ + 3 H₂O", "known_error": "We found too few measured constants of this sort to check it. As a rough guide, this is the check of our binding constants. Against 553 binding constants that were measured, or follow from measured constants, ωB97M-V's values with 12 outer waters were 2.5 powers of ten off on average (50% of their mean size), with a mean error of +1.8.", "scatter": "Independent searches of one solute's outer waters scatter by about 6 kJ/mol, which here is a standard deviation of about 1.4 in the value.", "log₁₀ K of exchange": {"ωB97M-V": 14.0, "PBE0-D3(BJ)": 16.4, "r²SCAN-D4": 14.6}}, {"model": "with no outer waters", "equation": "[TaO(OH)₄(H₂O)]⁻ + C₄H₆O₆ ⇌ [Ta(C₄H₃O₆)(OH)₃]⁻ + 3 H₂O", "known_error": "We found too few measured constants of this sort to check it. As a rough guide, this is the check of our binding constants. Against 553 binding constants that were measured, or follow from measured constants, ωB97M-V's values with no outer waters were 9.3 powers of ten off on average (185% of their mean size), with a mean error of +9.3.", "log₁₀ K of exchange": {"ωB97M-V": 18.6, "PBE0-D3(BJ)": 19.1, "r²SCAN-D4": 18.6, "LC-ωPBE-D3(BJ)": 20.1}, "in_another_continuum": {"ωB97M-V in C-PCM": 20.7}}], "free_energy's_parts_kJ_per_mol": {"ωB97M-V energy in a vacuum": -159.6, "ωB97M-V SMD solvation": 93.6, "B3LYP-D4 nuclear motion, with spin and symmetry": -39.9, "total with no outer waters": -105.9, "ωB97M-V change to the model with outer waters": 26.2, "total with 12 outer waters": -79.7}, "species": [{"species": "[TaO(OH)₄(H₂O)]⁻", "spin": "singlet", "coordination_number": 6, "shape": "distorted octahedral", "opposite_each_other": ["H₂O and O", "OH and OH", "OH and OH"], "bonds_to_the_centre": [{"donor": "O", "B3LYP-D4_lengths_Å": [1.787], "ωB97M-V_bond_orders": [1.6]}, {"donor": "OH", "B3LYP-D4_lengths_Å": [1.994, 2.007, 2.034, 2.035], "ωB97M-V_bond_orders": [0.76, 0.73, 0.65, 0.65]}, {"donor": "H₂O", "B3LYP-D4_lengths_Å": [2.523], "ωB97M-V_bond_orders": [0.16]}], "ωB97M-V_charges_e": {"Ta": 1.88, "H₂O": 0.1, "OH, on average": -0.53, "O": -0.88}, "most_positive_proton": {"on": "O", "ωB97M-V_charge_e": 0.424, "B3LYP-D4_bond_length_Å": 0.97}, "ωB97M-V_levels_eV": {"highest filled": -10.027, "lowest empty": 0.773}, "ωB97M-V_dipole_D": 13.28, "ωB97M-V_SMD_solvation_energy_kJ_per_mol": -378.6, "CCSD_T1_diagnostic": 0.0188, "B3LYP-D4_zero_point_energy_kJ_per_mol": 201.5, "symmetry_number": 4, "searched": {"relaxations by the learned potential": 528, "constitutions ranked by DFT": 20, "forms that DFT began to relax": 14}, "other_forms": [{"form": "[Ta(OH)₆]⁻", "spin": "singlet", "shape": "octahedral", "donors": {"OH": 6}, "free_energy_above_it_with_no_outer_waters_kJ_per_mol": {"ωB97M-V": -2.2, "PBE0-D3(BJ)": 0.2, "r²SCAN-D4": -2.7, "LC-ωPBE-D3(BJ)": -3.8}}, {"form": "[TaO(OH)₄]⁻", "spin": "singlet", "shape": "trigonal bipyramidal", "donors": {"OH": 4, "O": 1}, "free_energy_above_it_with_no_outer_waters_kJ_per_mol": {"ωB97M-V": -0.4, "PBE0-D3(BJ)": -6.9, "r²SCAN-D4": -1.3, "LC-ωPBE-D3(BJ)": -3.8}}], "forms_compared_with_outer_waters": {"about": "Each is from its own search, and as DFT left it. Their free energies are by ωB97M-V and the learned potential's vibrations, and are unsure by about 10 kJ/mol. ", "forms": [{"form": "[TaO(OH)₄(H₂O)]⁻", "spin": "singlet", "shape": "octahedral", "donors": {"H₂O": 1, "OH": 4, "O": 1}, "free_energy_kJ_per_mol": 0}, {"form": "[Ta(OH)₆]⁻", "spin": "singlet", "shape": "octahedral", "donors": {"OH": 6}, "free_energy_kJ_per_mol": 18}]}, "its_clusters_with_outer_waters": [{"hydrogen_bonds_given_to_the_outer_waters": 6, "hydrogen_bonds_taken_from_them": 7, "ωB97M-V_charge_on_them_e": -0.27, "B3LYP-D4_bonds_to_the_centre_Å": {"O": [1.789], "OH": [1.971, 2.011, 2.039, 2.081], "H₂O": [2.426]}, "ωB97M-V_chemical_potential_less_that_with_no_outer_waters_kJ_per_mol": -10.8}, {"hydrogen_bonds_given_to_the_outer_waters": 4, "hydrogen_bonds_taken_from_them": 7, "ωB97M-V_charge_on_them_e": -0.29, "B3LYP-D4_bonds_to_the_centre_Å": {"O": [1.802], "OH": [1.969, 2.004, 2.025, 2.089], "H₂O": [2.365]}, "ωB97M-V_chemical_potential_less_that_with_no_outer_waters_kJ_per_mol": -11.0}]}, {"species": "C₄H₆O₆", "spin": "singlet", "the_ligands'_movable_protons_are_on": {"carboxyl O": 2, "alcohol O": 2}, "most_positive_proton": {"on": "O", "ωB97M-V_charge_e": 0.438, "B3LYP-D4_bond_length_Å": 0.977}, "ωB97M-V_most_negative_donor's_charge_e": -0.63, "ωB97M-V_levels_eV": {"highest filled": -10.452, "lowest empty": 0.773}, "ωB97M-V_dipole_D": 5.71, "ωB97M-V_SMD_solvation_energy_kJ_per_mol": -78.4, "CCSD_T1_diagnostic": 0.0147, "B3LYP-D4_zero_point_energy_kJ_per_mol": 299.2, "symmetry_number": 1, "searched": {"relaxations by the learned potential": 220, "constitutions ranked by DFT": 1, "forms that DFT began to relax": 5}, "its_clusters_with_outer_waters": [{"hydrogen_bonds_given_to_the_outer_waters": 3, "hydrogen_bonds_taken_from_them": 6, "ωB97M-V_charge_on_them_e": 0.05, "ωB97M-V_chemical_potential_less_that_with_no_outer_waters_kJ_per_mol": 4.9}, {"hydrogen_bonds_given_to_the_outer_waters": 4, "hydrogen_bonds_taken_from_them": 5, "ωB97M-V_charge_on_them_e": 0.13, "ωB97M-V_chemical_potential_less_that_with_no_outer_waters_kJ_per_mol": 5.6}, {"hydrogen_bonds_given_to_the_outer_waters": 3, "hydrogen_bonds_taken_from_them": 4, "ωB97M-V_charge_on_them_e": 0.14, "ωB97M-V_chemical_potential_less_that_with_no_outer_waters_kJ_per_mol": -3.9}]}, {"species": "[Ta(C₄H₃O₆)(OH)₃]⁻", "spin": "singlet", "coordination_number": 6, "shape": "distorted octahedral", "opposite_each_other": ["OH and alcohol O of C₄H₃O₆", "OH and carboxyl O of C₄H₃O₆", "OH and carboxyl O of C₄H₃O₆"], "bonds_to_the_centre": [{"donor": "alcohol O of C₄H₃O₆", "B3LYP-D4_lengths_Å": [1.977], "ωB97M-V_bond_orders": [0.77]}, {"donor": "carboxyl O of C₄H₃O₆", "B3LYP-D4_lengths_Å": [2.149, 2.162], "ωB97M-V_bond_orders": [0.45, 0.41]}, {"donor": "OH", "B3LYP-D4_lengths_Å": [1.924, 1.932, 1.933], "ωB97M-V_bond_orders": [0.94, 0.92, 0.91]}], "ωB97M-V_charges_e": {"Ta": 1.99, "C₄H₃O₆": -1.85, "OH, on average": -0.38}, "the_ligands'_movable_protons_are_on": {"alcohol O": 1}, "most_positive_proton": {"on": "O", "ωB97M-V_charge_e": 0.421, "B3LYP-D4_bond_length_Å": 0.969}, "ωB97M-V_levels_eV": {"highest filled": -9.784, "lowest empty": 0.798}, "ωB97M-V_dipole_D": 8.77, "ωB97M-V_SMD_solvation_energy_kJ_per_mol": -271.0, "CCSD_T1_diagnostic": 0.0182, "B3LYP-D4_zero_point_energy_kJ_per_mol": 310.1, "symmetry_number": 1, "searched": {"relaxations by the learned potential": 1584, "constitutions ranked by DFT": 162, "forms that DFT began to relax": 32}, "other_forms": [{"form": "[Ta(C₄H₄O₆)(OH)₄]⁻", "spin": "singlet", "shape": "octahedral", "donors": {"carboxyl O of C₄H₄O₆": 1, "alcohol O of C₄H₄O₆": 1, "OH": 4}, "the_ligands'_movable_protons_are_on": {"alcohol O": 1, "carboxyl O": 1}, "free_energy_above_it_with_no_outer_waters_kJ_per_mol": {"ωB97M-V": 19.4, "PBE0-D3(BJ)": 18.9, "r²SCAN-D4": 16.7, "LC-ωPBE-D3(BJ)": 21.3}}, {"form": "[Ta(C₄H₃O₆)(OH)₃(H₂O)]⁻", "spin": "singlet", "shape": "octahedral", "donors": {"carboxyl O of C₄H₃O₆": 1, "alcohol O of C₄H₃O₆": 1, "OH": 3, "H₂O": 1}, "the_ligands'_movable_protons_are_on": {"alcohol O": 1}, "free_energy_above_it_with_no_outer_waters_kJ_per_mol": {"ωB97M-V": 21.2, "PBE0-D3(BJ)": 17.6, "r²SCAN-D4": 15.6, "LC-ωPBE-D3(BJ)": 22.7}}], "B3LYP-D4_harmonic_wavenumbers_cm⁻¹": "58 69 87 120 128 154 177 188 207 216 228 256 262 277 285 293 304 341 377 395 432 441 483 511 532 555 576 631 636 647 672 744 768 865 878 971 1046 1115 1135 1189 1289 1302 1313 1317 1374 1431 1651 1693 3007 3085 3680 3807 3814 3822", "B3LYP-D4_atoms_Å": "Ta 0.000 0.000 0.000; O 1.958 0.118 -0.879; C 2.665 1.183 -0.636; O 3.795 1.387 -1.072; C 1.903 2.194 0.236; O 0.917 1.481 0.934; C 1.199 3.268 -0.628; O 2.135 4.155 -1.192; C 0.289 2.667 -1.715; O -0.337 1.575 -1.443; O 0.183 3.273 -2.786; H 2.599 2.699 0.923; H 0.520 3.803 0.065; O 0.392 -1.285 1.376; O -1.826 0.336 0.538; O -0.284 -1.278 -1.420; H 1.797 4.394 -2.075; H 0.742 -1.087 2.258; H -2.390 1.052 0.210; H 0.288 -1.459 -2.180", "forms_compared_with_outer_waters": {"about": "Each is from its own search, and as DFT left it. Their free energies are by ωB97M-V and the learned potential's vibrations, and are unsure by about 10 kJ/mol. ", "forms": [{"form": "[Ta(C₄H₃O₆)(OH)₃]⁻", "spin": "singlet", "shape": "octahedral", "donors": {"carboxyl O of C₄H₃O₆": 2, "alcohol O of C₄H₃O₆": 1, "OH": 3}, "the_ligands'_movable_protons_are_on": {"alcohol O": 1}, "free_energy_kJ_per_mol": 0}, {"form": "[Ta(C₄H₄O₆)(OH)₄]⁻", "spin": "singlet", "shape": "octahedral", "donors": {"carboxyl O of C₄H₄O₆": 1, "alcohol O of C₄H₄O₆": 1, "OH": 4}, "the_ligands'_movable_protons_are_on": {"alcohol O": 1, "carboxyl O": 1}, "free_energy_kJ_per_mol": 19}]}, "its_clusters_with_outer_waters": [{"hydrogen_bonds_given_to_the_outer_waters": 3, "hydrogen_bonds_taken_from_them": 8, "ωB97M-V_charge_on_them_e": -0.17, "B3LYP-D4_bonds_to_the_centre_Å": {"alcohol O of C₄H₃O₆": [2.011], "carboxyl O of C₄H₃O₆": [2.16, 2.229], "OH": [1.888, 1.918, 1.922]}, "ωB97M-V_chemical_potential_less_that_with_no_outer_waters_kJ_per_mol": -9.6}], "the_first_cluster's_B3LYP-D4_atoms_Å": "Ta 0.000 0.000 0.000; O 1.960 0.184 -0.889; C 2.539 1.332 -0.823; O 3.584 1.616 -1.426; C 1.764 2.353 0.019; O 0.839 1.644 0.797; C 0.976 3.337 -0.876; O 1.845 4.248 -1.512; C 0.094 2.629 -1.915; O -0.396 1.483 -1.616; O -0.105 3.209 -2.993; H 2.461 2.930 0.646; H 0.284 3.867 -0.195; O 0.405 -1.135 1.454; O -1.826 0.352 0.486; O -0.197 -1.327 -1.370; H 1.428 4.509 -2.354; H 0.314 -0.917 2.435; H -2.506 0.892 -0.007; H 0.294 -1.381 -2.248; O 3.535 5.774 0.042; H 3.784 6.586 -0.423; H 2.865 5.344 -0.536; O -0.030 -0.431 3.954; H 0.360 0.475 3.915; H -0.993 -0.290 3.792; O 1.090 2.045 3.480; H 0.976 1.957 2.502; H 0.544 2.805 3.732; O 5.318 3.604 -0.387; H 4.692 2.947 -0.758; H 4.764 4.395 -0.214; O -2.641 -0.091 3.095; H -2.394 0.092 2.157; H -3.090 0.712 3.398; O 1.007 -1.466 -3.709; H 1.786 -0.867 -3.744; H 0.352 -1.049 -4.321; O -2.515 0.674 -3.222; H -2.686 -0.248 -2.917; H -1.709 0.943 -2.723; O -0.761 -0.097 -5.346; H -0.130 0.661 -5.386; H -1.444 0.189 -4.701; O 1.132 1.928 -5.200; H 1.865 1.440 -4.763; H 0.706 2.428 -4.475; O 3.118 0.394 -3.919; H 3.430 0.774 -3.068; H 3.918 0.176 -4.420; O -3.647 1.759 -0.896; H -4.553 1.456 -0.728; H -3.432 1.442 -1.804; O -2.759 -1.902 -2.208; H -1.862 -1.787 -1.813; H -3.364 -1.910 -1.451"}], "run_times": ["a search by a learned potential (OrbMol-v2, with a cheap continuum), with single points by B3LYP-D4 in C-PCM water in PySCF, 2 runs (3 to 13 atoms): 18 to 87 s each on 8 vCPUs (AMD EPYC).", "relaxation of the likeliest forms by B3LYP-D4 in C-PCM water, in PySCF, 8 runs (13 to 23 atoms): 68 to 1,357 s each on 8 vCPUs (AMD EPYC, Intel Xeon).", "a search by a learned potential (OrbMol-v2, with a cheap continuum), with single points and forces by B3LYP-D4 in C-PCM water in PySCF (16 atoms): 181 s on 8 vCPUs (Intel Xeon).", "a search by a learned potential (OrbMol-v2, with a cheap continuum and a closed-shell stand-in for the centre), with single points by B3LYP-D4 in C-PCM water in PySCF (13 atoms): 87 s on 8 vCPUs (AMD EPYC).", "a search by a learned potential (OrbMol-v2, with a cheap continuum and a closed-shell stand-in for the centre), with single points and forces by B3LYP-D4 in C-PCM water in PySCF (16 atoms): 122 s on 8 vCPUs (AMD EPYC).", "relaxation of the likeliest forms by B3LYP-D4 in C-PCM water, in PySCF, 2 runs (3 to 7 atoms): 17 to 40 s each on 4 vCPUs (AMD EPYC).", "vibrations by B3LYP-D4 in C-PCM water, in PySCF, 2 runs (3 to 10 atoms): 5 to 181 s each on 4 vCPUs (AMD EPYC, Intel Xeon).", "def2-TZVPD single points in PySCF, in four functionals in SMD water, and in ωB97M-V also in C-PCM and a vacuum, 17 runs (3 to 20 atoms): 11 to 1,017 s each on 4 vCPUs (AMD EPYC, Intel Xeon).", "vibrations by B3LYP-D4 in C-PCM water, in PySCF, 6 runs (13 to 23 atoms): 173 to 867 s each on 16 vCPUs (AMD EPYC, Intel Xeon).", "a search for forms with more bound waters by a learned potential (OrbMol-v2, with a cheap continuum), with single points by B3LYP-D4 in C-PCM water in PySCF, 2 runs (16 to 26 atoms): 44 to 129 s each on 8 vCPUs (AMD EPYC).", "a search of outer waters by a learned potential (OrbMol-v2, with a cheap continuum), 9 runs (49 to 59 atoms): 627 to 1,701 s each on 32 vCPUs (AMD EPYC, Intel Xeon).", "relaxation with outer waters by B3LYP-D4 in C-PCM water, in PySCF, 13 runs (49 to 56 atoms): 492 to 1,377 s each on 16 vCPUs (AMD EPYC, Intel Xeon).", "a search of outer waters by a learned potential (OrbMol-v2, with a cheap continuum), with a closed-shell stand-in for the centre, 6 runs (49 to 59 atoms): 1,105 to 1,699 s each on 32 vCPUs (AMD EPYC).", "def2-TZVPD single points in PySCF, in three functionals in SMD water, 7 runs (49 to 52 atoms): 984 to 1,106 s each on 16 vCPUs (AMD EPYC, Intel Xeon).", "vibrations with outer waters by B3LYP-D4 in C-PCM water, in PySCF, 13 runs (49 to 56 atoms): 1,273 to 2,389 s each on 32 vCPUs (AMD EPYC, Intel Xeon).", "a search by a learned potential (OrbMol-v2, with a cheap continuum), with single points by B3LYP-D4 in C-PCM water in PySCF, 2 runs (16 to 26 atoms): 230 to 594 s each on 16 vCPUs (AMD EPYC).", "relaxation of the likeliest forms by B3LYP-D4 in C-PCM water, in PySCF, 2 runs (26 atoms): 610 to 695 s each on 16 vCPUs (AMD EPYC).", "a search by a learned potential (OrbMol-v2, with a cheap continuum), with single points and forces by B3LYP-D4 in C-PCM water in PySCF, 2 runs (29 atoms): 603 to 765 s each on 16 vCPUs (AMD EPYC, Intel Xeon).", "a search by a learned potential (OrbMol-v2, with a cheap continuum and a closed-shell stand-in for the centre), with single points by B3LYP-D4 in C-PCM water in PySCF (26 atoms): 378 s on 16 vCPUs (AMD EPYC).", "a search by a learned potential (OrbMol-v2, with a cheap continuum and a closed-shell stand-in for the centre), with single points and forces by B3LYP-D4 in C-PCM water in PySCF, 2 runs (26 to 29 atoms): 645 to 853 s each on 16 vCPUs (AMD EPYC, Intel Xeon).", "def2-TZVPD single points in PySCF, in four functionals in SMD water, and in ωB97M-V also in C-PCM and a vacuum, 8 runs (23 atoms): 557 to 850 s each on 8 vCPUs (AMD EPYC).", "def2-TZVPD single points in PySCF, in three functionals in SMD water, 2 runs (56 to 59 atoms): 1,078 to 1,271 s each on 32 vCPUs (AMD EPYC, Intel Xeon).", "relaxation with outer waters by B3LYP-D4 in C-PCM water, in PySCF, 2 runs (59 atoms): 978 to 1,402 s each on 32 vCPUs (AMD EPYC)."]}